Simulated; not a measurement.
{"step": "Pt(CH3)2(CO)2* → Pt(CH2)(CH3)(CO)2* + H*", "covered_by": "CH3*, 6 in the cell, or 3.8 a nm²", "face": "PtSi(011)", "about": "Part of a network of reactions for the thermal atomic layer deposition of PtSi on itself. The slab was cut from the crystal at rev-vdW-DF2's lattice (a = 5.657, b = 3.626, c = 5.967 Å), and is 8.2 Å thick, with its lowest 50% of atoms held and Si outermost. In rev-vdW-DF2 it had the lowest surface energy of 37 endings of 9 low-index faces that aren't polar, each in its smallest cell, at chemical potentials midway between those of the film's equilibria with its two neighbouring solids. In rev-vdW-DF2's tests of this slab with Cl, CO and an adatom, a finer k-mesh than the energies' moved an energy of adsorption by up to 0.02 eV (1.4%), and more held layers by 0.11 eV (9.7%), where the percentages are of those energies' mean size.", "method": "Plane-wave PAW DFT in our DFT code. rev-vdW-DF2 made the structures and vibrations, from starts that learned potentials proposed, and r²SCAN+rVV10, optB88-vdW and RPBE are single points on those structures. optB88-vdW is close kin to rev-vdW-DF2, so their agreement shows little. RPBE has no dispersion, so it binds large fragments too weakly, to the slab and to each other. A star marks what is adsorbed. Energies are electronic, with no zero-point energy unless they say so. PET-MAD ran with D3 dispersion. The slab is Pt48Si48, with its lowest 48 atoms held, in a cell of 1.58 nm² by 25 Å, with a dipole correction. Its k-mesh is 2×2 shifted for structures and 2×2 shifted for energies, which are extrapolated from a Gaussian smearing of 0.2 eV. Each energy had a search for lower electronic states. rev-vdW-DF2's also tested for a magnet, and the other methods have spin only where it found one. In a bond or a structure the slab's atoms are marked (s) and the layer's (l), and z is from the slab's highest atom under the layer alone. Atoms count as bonded within 1.22 times the sum of their covalent radii plus 0.1 Å, and hollows of different stacking aren't told apart. Wavenumbers are with the slab held still, so by the reduced mass the stretch of a bond to one of its atoms is too low, by up to about half where that atom is much the lighter. The layer is held still too, so the stretch of a heavy atom's bond to one of its light atoms can be several times too low. The layer's copies are spectators, and whatever the equation names is added to them. Every structure has that same count, which stay whole on the slab but are arranged anew, and its energy is taken against the layer alone, as its own search arranged it, which needn't be the lowest way. What is added can squeeze the spectators into the rest of a small cell, which can cost more than on a wide face at this coverage. Only a metal atom that is added, bare or in a complex, may bond to spectators, and not if one of its ligands is their like. Any other bond to one counts as another species, and so as another step. Whether such a layer would form, or last at a process's temperature, isn't tested here. Each reactant and product is at its lowest found, in a cell of its own with the whole layer. But Pt(CH3)2(CO)2* was sought by landing the free molecule, so a lower form may lie behind a barrier. A path may pass through such a form, and the values still count from the given one.", "the_layer_alone_in_rev-vdW-DF2": {"copies_by_their_bonds": {"C to 1 Si": 6}}, "search": "The learned potential PET-MAD began 18 scans and 40 guesses with the bonds half made, tried tops in 112 further arrangements of the spectators, and refined the lowest. DFT tried 1 of its lowest paths, and a lower one may exist. Moves between sites, of the spectators too, are taken to be faster than the step.", "known_errors": ["Against 15 barriers of small molecules on Ru, Rh, Ir and NiAl, derived from measurements (three are those of functionals that match molecular beams, one of them RPBE), the mean absolute error was 0.41 eV (46% of the mean size) in rev-vdW-DF2, 0.50 (55%) in r²SCAN+rVV10, 0.35 (39%) in optB88-vdW and 0.16 (18%) in RPBE. On average rev-vdW-DF2 put the 7 from the gas 0.56 eV (77%) too low, the 5 splittings on the surface 0.29 eV (31%) too low and the 3 recombinations 0.28 eV (22%) too high. In rev-vdW-DF2, 29 differences between them of over 0.2 eV (0.87 on average) were 58% off, and 86% had the right sign. So rev-vdW-DF2 missed our pass mark (0.2 eV and 25%, with differences under 50% off and 85% right in sign). RPBE met it. Trends between faces are barely tested. No measured case had a halogen, a precursor or a large ligand, or was on Mo or a silicide.", "In all 26 whole reactions that were checked against tabulated enthalpies (of metal halides, carbonyls and RuO₄), all four methods put the way from the gaseous precursor to the film too far uphill, by a mean 1.6 to 1.9 eV a molecule (47% to 57% of the mean size). Their spread doesn't show this error, and how it's shared among the steps is unknown.", "That check is of clean faces. Among spectators only two values were checked, water's binding among O on Ru and CO's barrier to burning among O on Rh (with 0.44 of a layer, against the measured 0.5), and the mean absolute error was 0.18 eV (20% of the mean size) in rev-vdW-DF2, 0.33 (37%) in r²SCAN+rVV10, 0.18 (21%) in optB88-vdW and 0.27 (30%) in RPBE. These are too few for a pass.", "A lower arrangement may exist. A fragment that is no step's reactant has seldom had such a start.", "Of 161 random states and tops on covered faces, a search twice as long from another seed found one lower by over 0.1 eV for 29 (18%), by 1.12 eV at most, and only a higher one for 25. It found one for 1 of the 2 that had none.", "In 14 random cases with no spin in the narrower cells, VASP's r²SCAN+rVV10 gave the saddles' heights over their two ends within 0.008 eV of this program's on average (1.0% of their mean size), and 0.04 eV at worst."], "outcome": "The top is a saddle that was converged on DFT's forces, with a negative curvature along its mode. DFT relaxations from its two sides gave the structures before and after it. Those could stop at 0.05 eV/Å, so either may be a shelf and no true minimum.", "top_above_the_reactants_eV": {"covered": {"rev-vdW-DF2": 1.36, "r²SCAN+rVV10": 1.35, "optB88-vdW": 1.48, "RPBE": 1.46, "range": "0.13 eV, 9% of their mean size (0.13 eV without RPBE)"}, "clean": {"rev-vdW-DF2": 0.66, "r²SCAN+rVV10": 0.6, "optB88-vdW": 0.75, "RPBE": 0.82}}, "top_above_the_free_molecule_eV": {"covered": {"rev-vdW-DF2": 0.1, "r²SCAN+rVV10": -0.19, "optB88-vdW": 0.09, "RPBE": 1.59, "range": "1.78 eV, 361% of their mean size (0.29 eV without RPBE)", "signs": "differ"}, "clean": {"rev-vdW-DF2": -0.69, "r²SCAN+rVV10": -1.03, "optB88-vdW": -0.68, "RPBE": 0.62}}, "rise_of_the_top_from_the_clean_face_eV": {"rev-vdW-DF2": 0.79, "r²SCAN+rVV10": 0.85, "optB88-vdW": 0.77, "RPBE": 0.97, "range": "0.20 eV, 24% of their mean size (0.08 eV without RPBE)", "signs": "agree"}, "entrance": "PET-MAD pressed the molecule through the layer onto the slab and lifted it off in several ways, and DFT relaxed only the highest point of the lowest one or two, with the height of its centre held and springs that keep its bonds from stretching far, which can raise it. A point whose layer then moved by over 0.8 Å is passed over, so the easiest way in may be lower. It lay 3.1 Å from the slab, and at -0.24 eV against the free molecule in rev-vdW-DF2. So no clear barrier over the gas was seen, but the potential may hide one further in. The layer moved by up to 0.7 Å in that relaxation, so a point further in may lie higher.", "rates": {"about": "By transition-state theory, at kT/h over the highest in free energy of the top and the two sides, with no tunnelling, diffusion or count of equivalent paths. Where two fragments meet, a constant is per site, and is to be multiplied by both coverages. The adsorbate's atoms vibrate harmonically on a rigid slab, with imaginary modes and those under 50 cm⁻¹ raised to that, which understates the entropy of what is loosely bound. They leave out the layer's own vibrations and the entropy of its arrangements. The products apart have no energy here, so no rise to them is counted.", "°C": [200, 300, 400], "forward": {"rev-vdW-DF2_zero_point_change_to_the_top_eV": -0.17, "rev-vdW-DF2_prefactor_over_the_top_at_300_°C_per_s": "4.2e+12", "log10_rate_constant_per_s": {"rev-vdW-DF2": [-0.1, 2.1, 3.7], "r²SCAN+rVV10": [0.0, 2.2, 3.8], "optB88-vdW": [-1.4, 1.1, 2.8], "RPBE": [-1.1, 1.3, 3.0], "range": [1.4, 1.1, 1.0], "range_without_RPBE": [1.4, 1.1, 1.0]}}, "from_the_gas": {"about": "Of an ideal gas that is trapped at every collision, and then either leaves or takes this step, on 15 sites a nm². It assumes a free way to where the path begins, which may be a ready hole in the layer, so the real chance may be orders of magnitude lower.", "collisions_per_site_and_s_at_10_Pa": [4800.0, 4400.0, 4000.0], "log10_chance_per_collision_if_the_way_in_is_free": {"rev-vdW-DF2": [-5.7, -5.6, -5.5], "r²SCAN+rVV10": [-2.6, -3.0, -3.3], "optB88-vdW": [-5.5, -5.5, -5.4], "RPBE": [-21.5, -18.6, -16.6], "range": [18.9, 15.6, 13.3], "range_without_RPBE": [3.1, 2.6, 2.2]}}}, "in_rev-vdW-DF2": {"apart": {"Pt(CH3)2(CO)2*": "Pt to 1 Si; C to 1 Si", "H*": "H to 1 Si"}, "along_the_path": {"before": {"eV_against_the_top_on_the_structures_mesh": -1.12, "parting_C6–H9_Å": 1.1, "bonded": "Pt to 1 Si; C to 1 Si"}, "top": {"eV_against_the_top_on_the_structures_mesh": 0.0, "parting_C6–H9_Å": 1.54, "bonded": "Pt to 1 Si; C to 1 Si (×2); H to 1 Pt and 1 Si"}, "after": {"eV_against_the_top_on_the_structures_mesh": -1.2, "parting_C6–H9_Å": 3.12, "bonded": "C to 1 Si (×2); H to 1 Pt"}}, "at_the_top": {"bonds_to_the_slab_Å": {"Pt1–Si(s)": [2.91], "C6–Si(s)": [1.94], "H9–Si(s)": [1.77], "H9–Pt(s)": [1.95], "C10–Si(s)": [1.97]}, "own_bonds_Å": {"Pt1–C2": 2.14, "Pt1–C6": 2.15, "Pt1–C10": 2.15, "C10–O11": 1.19, "Pt1–C12": 1.87, "C12–O13": 1.15}, "bader_charge_e": -1.35, "bader_charges_e": {"Pt1": 0.37, "C2": -0.16, "C6": -0.84, "C10": 0.38, "O11": -1.08, "C12": 1.0, "O13": -1.11}, "work_function_eV": {"the_layer_alone": 4.23, "with_it": 4.47}, "wavenumbers_cm-1": "1245i 38 46 49 65 70 95 99 130 156 214 245 314 388 436 444 460 475 494 520 535 607 705 736 789 873 1010 1161 1302 1331 1404 1418 1696 2003 2925 2945 3010 3027 3059", "to_the_nearest_spectators_Å": ["H3–H(l) 2.24", "H8–H(l) 2.32", "H3–H(l) 2.50"], "structure_Å": "Pt1 0.00 0.00 2.22; C2 1.99 0.29 2.94; H3 2.45 -0.65 3.28; H4 1.97 0.99 3.79; H5 2.60 0.71 2.13; C6 0.08 2.11 1.85; H7 -0.87 2.40 2.33; H8 0.94 2.60 2.32; H9 -0.41 3.15 0.82; C10 -2.10 -0.04 1.77; O11 -2.96 0.32 2.52; C12 -0.12 -1.76 2.85; O13 -0.23 -2.77 3.38; Si(s) 0.32 1.80 -0.05; Pt(s) -0.47 3.95 -0.95; Si(s) -2.17 -0.72 -0.08; H(l) 2.50 -2.60 2.18; H(l) 1.73 4.78 2.46; H(l) 4.79 -0.83 2.41"}}, "notes": ["In RPBE the reactant lies above the free molecule at this structure, so barriers and rates from that state mean little there."], "doubts": ["Some of these results are doubtful; see the notes after them."], "notes_on_the_results": {"doubts": ["On PET-MAD 23 of 112 starts of Pt(CH3)2(CO)2* on the clean face broke up, so it may split as it lands. Its state is only the lowest that stayed whole."]}, "run_times": ["a search for a fragment's layers with the learned potential PET-MAD (176 atoms): 6,573 s on 16 vCPUs (AMD EPYC).", "anneals by molecular dynamics, and relaxations with a learned potential, and not DFT (120 atoms): 118 s on one shared H100.", "relaxations with a learned potential, and not DFT (120 atoms): 1 s on one shared H100.", "rev-vdW-DF2 relaxation of a slab in our DFT code, 4 runs (120 atoms): 216 to 423 s each on 16 vCPUs (AMD EPYC).", "rev-vdW-DF2 single point on a slab in our DFT code, with a search for lower electronic states, 3 runs (120 to 133 atoms): 105 to 518 s each on 16 vCPUs (AMD EPYC, Intel Xeon).", "a search for a fragment's poses with the learned potential PET-MAD (109 atoms): 2,418 s on 16 vCPUs (Intel Xeon).", "a search for a step's saddles with the learned potential PET-MAD, 2 runs (109 to 133 atoms): 921 to 3,275 s each on 16 vCPUs (AMD EPYC).", "a search for a fragment's poses among spectators with the learned potential PET-MAD (133 atoms): 1,195 s on 16 vCPUs (Intel Xeon).", "rev-vdW-DF2 search for a saddle and its ends in our DFT code, with the learned potential PET-MAD choosing the steps (133 atoms): 1,340 s on 16 vCPUs (Intel Xeon).", "r²SCAN+rVV10 single point on a slab in our DFT code, with a search for lower electronic states, 2 runs (120 to 133 atoms): 239 to 287 s each on 16 vCPUs (AMD EPYC, Intel Xeon).", "optB88-vdW single point on a slab in our DFT code, with a search for lower electronic states, 2 runs (120 to 133 atoms): 70 to 97 s each on 16 vCPUs (AMD EPYC, Intel Xeon).", "RPBE single point on a slab in our DFT code, with a search for lower electronic states, 2 runs (120 to 133 atoms): 45 to 82 s each on 16 vCPUs (AMD EPYC, Intel Xeon).", "rev-vdW-DF2 force constants of an adsorbate by finite differences in our DFT code, 3 runs (133 atoms): 875 to 1,228 s each on 16 vCPUs (Intel Xeon)."]}